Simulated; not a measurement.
{"material": "amorphous SiO₂/largely crystalline HfO₂ with an oxide layer of 75% Ag and 25% B", "family": "dipole layers between amorphous silica and largely crystalline hafnia", "design": {"dopant": "B", "codopant": "Ag", "share": 75}, "added_cations_1e14_per_cm2": {"Ag": 5.44, "B": 1.81}, "method": "Learned potentials made this structure. NEP89 quenched the two films, and PET-MAD relaxed them, and then, with every mass set to 25 u, melted the middle of the stack at 5000 K, held it at 3200 K for 4.5 ps, cooled it to 1400 K in 9 ps and then to 100 K, and relaxed it. r²SCAN at 500 eV (PAW, Γ point, dipole correction) then relaxed it for up to 12 steps, towards 0.12 eV/Å. Atoms tagged 0 stayed where the potentials put them, and those tagged 2 moved as one body. The undoped stacks' and crystalline oxides' values were calculated beforehand in the DFT code, with the same PAW files. A threshold shift is the vacuum step of a blank, which is the same stack with a layer of HfO₂, less this stack's.", "check_against_measurements": "This method missed its check: for six elements, differences between mean shifts were 0.32 V off, where 0.25 was allowed and predicting no change gives 0.44. That supports a large change's direction, and not its size. The other quantities are unchecked. No measured shift was compared for Ag. No measured shift was compared for B.", "limits": "There is no silicon channel, gate metal or fixed charge, and the layer was put at the interface by hand. The potentials have no explicit long-range electrostatics. PET-MAD's energies favour large dipoles more than r²SCAN's do, so it probably exaggerates differences between layers. The slab's free faces can set its gap. The melt's height is fixed by an assumed volume for each oxide, which the added thickness mostly repeats.", "note": "This is one small glass. Its step scatters from glass to glass by 0.6 to 1.2 V, depending on the layer, so only the mean of many is a prediction. A state's shares are as the DFT code divides it among the atoms, and another division would give other shares.", "zero_of_the_shifts": "The blank only adds HfO₂ to HfO₂, which should shift nothing, yet its vacuum step lies 0.26 ± 0.05 V from that of the stack with no layer, for an unknown cause. So the zero of these shifts is unsure by about that much, and those from the blank were mostly more negative than the measured ones.", "threshold_shift_of_all_cells_V": {"mean": -0.777, "standard_error": 0.094, "cells": 124, "mean_from_the_stack_with_no_layer": -0.51}, "r2SCAN": {"vacuum_step_hafnia_less_silica_eV": -0.403, "slab_gap_eV": 1.67, "highest_filled_state_shares": {"Si": 0.0, "O": 0.45, "Hf": 0.03, "Ag": 0.52, "B": 0.0}, "lowest_empty_state_shares": {"Si": 0.01, "O": 0.33, "Hf": 0.03, "Ag": 0.63, "B": 0.0}, "threshold_shift_V": -1.689, "largest_force_left_eV_per_angstrom": 0.094, "dopants": {"Ag": {"effective_coordination_number": 2.38, "oxygen_bond_angstrom": 2.251, "share_of_its_oxygens_on_Si": 0.36, "share_of_its_oxygens_on_Hf": 0.91}, "B": {"effective_coordination_number": 2.97, "oxygen_bond_angstrom": 1.368, "share_of_its_oxygens_on_Si": 0.33, "share_of_its_oxygens_on_Hf": 0.67}}, "Si_O_Si_bridges": 43, "oxygens_on_one_Si": 10, "O_O_bonds": 0}, "structure_from_the_learned_potentials": {"cell_angstrom": [10.5, 10.5, 29.0], "elements": "Si O Si Si Si O O O O Si O O Si O O O O O Si O O Si O O Si Si O Si O Si O O O O Si O O Si O Si O O O Si Si O Si Si Si O Si O O O Si O O O O O O O O Si O O O O O Si O O O Hf Hf Hf Hf Hf Hf O Hf O Hf O O O O O Hf Hf O O O O Hf O O O Hf O O O O O Hf O O O O Hf Hf Hf Hf O O O O O O O O Hf O Hf O O O Hf O O O O Hf O O O O Hf O Hf O O Hf O Ag Ag O O B Ag Ag O Ag O B O Ag O", "tags": "11110110001110111110001100100110001001000111100100111100011001000011011112122121111121212221122221111212121121221211221111211221112211222222122211111111111111", "positions_angstrom": [[9.322, 8.424, 12.011], [10.042, 9.869, 12.302], [5.689, 6.489, 11.284], [2.307, 7.321, 9.693], [8.864, 7.868, 6.574], [10.287, 2.127, 12.286], [1.544, 6.189, 10.569], [5.533, 2.681, 6.911], [7.373, 4.471, 6.271], [2.384, 2.802, 9.127], [3.49, 9.542, 13.033], [9.495, 3.838, 10.386], [6.572, 4.065, 12.848], [10.433, 10.126, 8.802], [4.663, 9.992, 10.696], [8.642, 1.35, 9.938], [8.904, 8.391, 10.445], [3.413, 1.756, 9.9], [7.911, 7.434, 9.614], [9.747, 3.645, 5.622], [7.304, 3.575, 8.715], [9.928, 2.061, 6.002], [6.425, 5.696, 12.49], [10.268, 7.152, 12.302], [4.35, 5.27, 9.031], [6.373, 3.944, 7.422], [2.536, 8.584, 10.677], [0.784, 9.171, 7.79], [3.167, 4.187, 8.912], [1.074, 6.208, 12.144], [0.635, 4.597, 12.37], [6.188, 0.344, 5.892], [8.029, 0.079, 7.738], [1.421, 7.861, 8.475], [0.185, 3.39, 11.336], [2.064, 2.247, 7.663], [4.922, 0.519, 8.245], [7.478, 1.815, 11.014], [10.311, 8.581, 6.653], [8.949, 4.845, 6.404], [3.718, 6.763, 9.11], [0.095, 7.777, 16.792], [8.004, 8.273, 12.923], [8.579, 4.479, 9.267], [4.728, 0.834, 9.797], [1.906, 10.106, 7.107], [2.13, 1.106, 6.53], [9.449, 0.804, 12.792], [5.07, 1.144, 6.745], [5.334, 5.141, 7.762], [3.827, 8.939, 11.574], [4.59, 7.516, 11.967], [6.034, 1.542, 10.394], [8.146, 5.873, 9.907], [7.746, 10.481, 6.132], [3.649, 1.097, 5.946], [9.071, 6.394, 5.899], [5.122, 5.205, 10.445], [7.38, 3.326, 11.61], [9.815, 1.931, 7.631], [0.899, 1.515, 5.532], [7.896, 0.903, 12.305], [9.45, 4.824, 7.961], [9.256, 0.728, 8.57], [8.181, 7.773, 8.059], [7.981, 8.925, 5.692], [2.177, 6.764, 13.144], [9.549, 0.897, 14.399], [8.751, 1.072, 5.415], [1.118, 8.983, 16.696], [6.424, 7.549, 10.268], [1.273, 2.944, 10.252], [2.439, 8.779, 15.739], [7.067, 9.066, 23.156], [5.191, 2.147, 18.159], [8.817, 6.482, 22.057], [5.315, 1.23, 22.054], [3.45, 5.097, 19.457], [5.315, 6.479, 22.058], [3.362, 6.039, 15.38], [6.778, 4.854, 19.464], [8.478, 9.597, 15.527], [8.592, 2.317, 18.114], [5.409, 8.131, 14.798], [1.814, 10.361, 23.526], [6.772, 3.488, 17.731], [0.07, 5.073, 21.578], [10.256, 5.48, 17.728], [0.066, 9.068, 23.157], [1.815, 6.48, 22.062], [0.062, 10.322, 21.573], [1.876, 3.803, 19.182], [1.78, 6.243, 19.964], [3.564, 10.317, 21.57], [0.066, 3.816, 23.159], [7.067, 2.343, 21.767], [1.813, 2.666, 23.582], [5.312, 6.139, 19.998], [9.039, 7.101, 17.99], [0.296, 10.207, 15.948], [9.036, 6.38, 19.9], [8.817, 7.917, 23.584], [8.775, 0.936, 19.936], [5.315, 10.358, 23.527], [7.065, 10.044, 19.45], [0.067, 7.599, 21.767], [5.015, 3.66, 19.489], [1.873, 0.74, 19.985], [8.814, 10.359, 23.531], [3.684, 10.07, 19.408], [8.817, 1.231, 22.056], [3.566, 9.066, 23.155], [0.116, 0.008, 19.374], [1.816, 7.92, 23.585], [5.206, 0.987, 19.938], [6.983, 0.951, 17.978], [7.068, 10.316, 21.571], [3.565, 7.592, 21.769], [10.417, 1.442, 18.023], [1.551, 9.412, 18.228], [3.844, 2.911, 16.853], [7.434, 4.768, 16.126], [0.065, 2.35, 21.764], [0.19, 4.828, 19.526], [3.86, 5.751, 17.64], [7.067, 7.593, 21.768], [8.813, 5.108, 23.528], [3.485, 7.781, 14.356], [8.773, 9.028, 18.819], [8.936, 3.364, 16.426], [5.316, 2.666, 23.581], [3.562, 5.065, 21.575], [7.376, 8.133, 14.757], [5.482, 5.208, 15.919], [7.063, 5.067, 21.573], [3.565, 2.343, 21.767], [5.314, 5.108, 23.531], [3.564, 3.815, 23.158], [8.817, 2.667, 23.584], [1.813, 1.232, 22.053], [7.329, 6.004, 17.92], [5.316, 7.918, 23.582], [7.066, 3.814, 23.156], [1.816, 5.109, 23.538], [10.212, 3.565, 14.678], [4.366, 1.14, 13.033], [3.985, 0.491, 17.756], [8.199, 6.642, 15.711], [9.592, 10.357, 15.327], [1.398, 5.605, 16.339], [1.779, 2.379, 17.306], [7.447, 4.078, 14.204], [4.45, 3.143, 14.94], [5.159, 3.263, 13.006], [4.279, 5.658, 16.361], [8.802, 3.743, 19.476], [3.271, 0.609, 15.611], [5.384, 9.002, 19.303]]}, "structure_after_r2SCAN": {"cell_angstrom": [10.5, 10.5, 29.0], "elements": "Si O Si Si Si O O O O Si O O Si O O O O O Si O O Si O O Si Si O Si O Si O O O O Si O O Si O Si O O O Si Si O Si Si Si O Si O O O Si O O O O O O O O Si O O O O O Si O O O Hf Hf Hf Hf Hf Hf O Hf O Hf O O O O O Hf Hf O O O O Hf O O O Hf O O O O O Hf O O O O Hf Hf Hf Hf O O O O O O O O Hf O Hf O O O Hf O O O O Hf O O O O Hf O Hf O O Hf O Ag Ag O O B Ag Ag O Ag O B O Ag O", "tags": "11110110001110111110001100100110001001000111100100111100011001000011011112122121111121212221122221111212121121221211221111211221112211222222122211111111111111", "positions_angstrom": [[9.378, 8.356, 12.016], [10.058, 9.817, 12.302], [5.731, 6.454, 11.276], [2.301, 7.302, 9.692], [8.864, 7.868, 6.574], [10.312, 2.055, 12.27], [1.546, 6.142, 10.524], [5.533, 2.681, 6.911], [7.373, 4.471, 6.271], [2.384, 2.802, 9.127], [3.533, 9.451, 13.066], [9.496, 3.794, 10.385], [6.584, 4.011, 12.836], [10.433, 10.126, 8.802], [4.615, 9.963, 10.683], [8.64, 1.328, 9.937], [8.96, 8.34, 10.446], [3.43, 1.768, 9.896], [7.943, 7.412, 9.616], [9.747, 3.645, 5.622], [7.304, 3.575, 8.715], [9.928, 2.061, 6.002], [6.456, 5.649, 12.48], [10.361, 7.115, 12.304], [4.35, 5.27, 9.031], [6.373, 3.944, 7.422], [2.52, 8.534, 10.714], [0.784, 9.171, 7.79], [3.167, 4.187, 8.912], [1.126, 6.123, 12.116], [0.679, 4.536, 12.328], [6.188, 0.344, 5.892], [8.029, 0.079, 7.738], [1.421, 7.861, 8.475], [0.187, 3.336, 11.337], [2.064, 2.247, 7.663], [4.922, 0.519, 8.245], [7.484, 1.771, 11.026], [10.311, 8.581, 6.653], [8.949, 4.845, 6.404], [3.718, 6.763, 9.11], [0.157, 7.522, 16.612], [8.067, 8.149, 12.922], [8.59, 4.455, 9.273], [4.721, 0.814, 9.803], [1.906, 10.106, 7.107], [2.13, 1.106, 6.53], [9.467, 0.752, 12.798], [5.07, 1.144, 6.745], [5.334, 5.141, 7.762], [3.828, 8.892, 11.588], [4.619, 7.475, 11.941], [6.041, 1.476, 10.415], [8.173, 5.852, 9.915], [7.746, 10.481, 6.132], [3.649, 1.097, 5.946], [9.071, 6.394, 5.899], [5.15, 5.186, 10.424], [7.374, 3.29, 11.578], [9.815, 1.931, 7.631], [0.899, 1.515, 5.532], [7.912, 0.866, 12.316], [9.45, 4.824, 7.961], [9.256, 0.728, 8.57], [8.181, 7.773, 8.059], [7.981, 8.925, 5.692], [2.27, 6.617, 13.1], [9.578, 0.804, 14.404], [8.751, 1.072, 5.415], [1.144, 8.762, 16.58], [6.456, 7.528, 10.262], [1.249, 2.888, 10.222], [2.506, 8.582, 15.682], [7.233, 8.774, 23.129], [5.336, 1.884, 18.118], [8.983, 6.19, 22.03], [5.48, 0.938, 22.028], [3.587, 4.82, 19.436], [5.481, 6.188, 22.032], [3.509, 5.866, 15.344], [6.913, 4.572, 19.441], [8.516, 9.465, 15.488], [8.712, 2.065, 18.087], [5.495, 7.983, 14.776], [1.98, 10.069, 23.499], [6.902, 3.228, 17.702], [0.236, 4.781, 21.551], [10.442, 5.24, 17.684], [0.232, 8.777, 23.13], [1.981, 6.188, 22.035], [0.228, 10.031, 21.546], [2.021, 3.533, 19.17], [1.934, 5.975, 19.934], [3.729, 10.026, 21.544], [0.232, 3.524, 23.132], [7.232, 2.051, 21.74], [1.979, 2.375, 23.556], [5.467, 5.856, 19.962], [9.191, 6.845, 17.952], [0.361, 10.0, 15.823], [9.251, 6.137, 19.86], [8.983, 7.626, 23.557], [8.923, 0.677, 19.888], [5.481, 10.067, 23.501], [7.241, 9.786, 19.417], [0.232, 7.307, 21.74], [5.143, 3.379, 19.459], [2.047, 0.453, 19.939], [8.979, 10.067, 23.505], [3.902, 9.823, 19.396], [8.983, 0.939, 22.03], [3.732, 8.774, 23.128], [0.282, -0.217, 19.328], [1.981, 7.628, 23.559], [5.363, 0.724, 19.903], [7.121, 0.688, 17.937], [7.233, 10.024, 21.544], [3.731, 7.3, 21.743], [10.563, 1.231, 17.971], [1.525, 9.163, 18.118], [3.983, 2.667, 16.84], [7.557, 4.547, 16.099], [0.231, 2.059, 21.737], [0.341, 4.574, 19.501], [3.932, 5.53, 17.618], [7.232, 7.301, 21.741], [8.978, 4.817, 23.502], [3.578, 7.614, 14.321], [8.899, 8.764, 18.756], [9.037, 3.133, 16.398], [5.482, 2.375, 23.554], [3.728, 4.774, 21.548], [7.454, 7.957, 14.76], [5.605, 5.01, 15.951], [7.229, 4.775, 21.546], [3.73, 2.052, 21.741], [5.479, 4.816, 23.504], [3.73, 3.523, 23.132], [8.983, 2.375, 23.558], [1.979, 0.94, 22.026], [7.506, 5.725, 17.92], [5.482, 7.626, 23.555], [7.232, 3.523, 23.13], [1.981, 4.818, 23.511], [10.729, 3.148, 15.048], [4.428, 1.07, 13.055], [4.135, 0.22, 17.713], [8.269, 6.458, 15.704], [9.636, 10.208, 15.273], [1.552, 5.411, 16.284], [1.897, 2.186, 17.231], [7.476, 3.955, 14.165], [4.463, 3.022, 14.908], [5.153, 3.248, 12.967], [4.397, 5.466, 16.354], [8.946, 3.489, 19.441], [3.379, 0.408, 15.583], [5.571, 8.74, 19.255]]}, "run_times": ["melt and quench of 2 cells with the learned potential PET-MAD, 64 runs (158 atoms): 3,214 to 6,331 s each on 4 vCPUs (AMD EPYC, Intel Xeon).", "r²SCAN relaxation, 126 runs (158 atoms): 135 to 856 s each on 16 vCPUs (AMD EPYC, Intel Xeon).", "HSE06 single point, 4 runs (158 atoms): 378 to 540 s each on 16 vCPUs (AMD EPYC)."]}